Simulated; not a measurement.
{"formula": "YMgRh4Ga2", "space_group": "P4/mmm", "property": "plasma frequency and Fermi velocity", "method": {"name": "r²SCAN", "program": "The DFT code and BoltzTraP2 26.3.1", "known_error": "In our tests on 28 metals, its plasma frequencies missed the measured ones by 13% in the median and were mostly too high, most of all in the magnets Fe and FeSn, at 1.7 and 2.6 times the measured."}, "notes": ["BoltzTraP2 interpolated the bands from 168 irreducible k-points. The sums over the Fermi surface are at 300 K, without spin–orbit coupling. The plasma frequency is Drude's, unscreened. All electrons are taken to have one mean free path λ, which isn't calculated. Correlations that make electrons heavier are left out."], "structure": {"cell": {"a": 4.399, "c": 6.272}, "sites": [["Y", "1a", 0, 0, 0], ["Mg", "1d", 0.5, 0.5, 0.5], ["Rh", "4i", 0, 0.5, 0.2653], ["Ga", "1b", 0, 0, 0.5], ["Ga", "1c", 0.5, 0.5, 0]], "relaxed_in": "r²SCAN", "starting_structure": "a calculated one from the Open Quantum Materials Database"}, "values": {"plasma_frequency_eV": 3.86, "rms_fermi_velocity_1e5_m_per_s": 5.67, "resistivity_times_mean_free_path_1e-16_ohm_m2": 21.0, "lowest_plasma_frequency_eV": 3.8, "highest_plasma_frequency_eV": 3.97, "resistivity_times_mean_free_path_along_best_axis_1e-16_ohm_m2": 19.6, "resistivity_times_mean_free_path_along_worst_axis_1e-16_ohm_m2": 21.8}, "ground_state": {"method": "r²SCAN", "program": "dft", "energy_above_hull_meV_per_atom": 34, "magnetic_order": "none"}, "notes_on_the_results": {"notes": ["The plasma frequency is 3.80 eV in the ab plane and 3.97 along c, with a root mean square of 3.86. On their own k-mesh, these sums have 0.27 states per eV and atom at the Fermi level.", "The resistivity times λ is 21.8 × 10⁻¹⁶ Ω m² in the ab plane and 19.6 along c, with a harmonic mean of 21.0."]}, "run_times": {"this_property": ["r²SCAN single point with band energies, 2 runs (8 atoms, 392 k-points): 8 s (bands at 75 k-points) and 10 s (bands at 168 k-points) on 4 vCPUs (AMD EPYC).", "r²SCAN single point with band energies (8 atoms, 392 k-points, bands at 320 k-points): 10 s on 16 vCPUs (AMD EPYC).", "BoltzTraP2, band interpolation and Boltzmann transport, 2 runs (8 atoms, 7 bands): 9 s (168 irreducible k-points) and 10 s (75 irreducible k-points) on 4 vCPUs (AMD EPYC).", "Together these used 5.1 vCPU-minutes."]}}